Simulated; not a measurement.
{"formula": "CeU4O10", "space_group": "R-3m", "property": "electric field gradients and quadrupole couplings", "method": {"name": "r²SCAN+U (U = 1 eV on Ce and 1 eV on uranium)", "program": "dft", "known_error": "In our tests on 74 crystals, none a known magnet or with a U, 83 quadrupole couplings lay typically 10% from the measured ones, but small ones can be far off, and in four salts with nearly degenerate d orbitals Fe's Mössbauer splittings were mostly 1.6 to 3 times too large."}, "notes": ["The gradients are for atoms at rest. Vzz is the tensor's principal value of largest size. A coupling is the size of eQVzz/h, for the isotope's tabulated quadrupole moment Q (Stone, IAEA, INDC(NDS)-0833, 2021). A site's number counts its element's sites in the structure's order.", "Spin–orbit coupling is left out, which can move the gradients at and beside Ce and U. In our tests it moved some heavy elements' by next to nothing, and Bi's in Bi₂Se₃ by over half.", "The gradients are those of the magnetic state, whose order, uneven filling of the orbitals or slight distortion can give a site a gradient or an asymmetry that the structure's symmetry forbids. Where it makes a site's atoms differ, the largest is given. An NQR line leaves out the hyperfine field of that order, which would split it.", "The remaining notes are on the crystal's structure and ground state.", "The ground state's moments on uranium are the spins alone, without the orbital moments that spin–orbit coupling brings. The real moments on uranium, and their order, may be quite different, or they may vanish.", "r²SCAN+U can choose the wrong magnetic order, or give one to a crystal that really has none."], "caution": "Some of these results are doubtful; see the notes after them.", "structure": {"cell": {"a": 3.901, "c": 46.688}, "sites": [["Ce", "3a", 0, 0, 0], ["U", "6c", 0, 0, 0.2], ["U", "6c", 0, 0, 0.4001], ["O", "6c", 0, 0, 0.0526], ["O", "6c", 0, 0, 0.1503], ["O", "6c", 0, 0, 0.2491], ["O", "6c", 0, 0, 0.3524], ["O", "6c", 0, 0, 0.4501]], "relaxed_in": "r²SCAN+U (U = 1 eV on Ce and 1 eV on uranium)", "starting_structure": "a calculated one from the Alexandria database"}, "values": {"sites": {"Ce": {"Vzz_1e21_V_per_m2": null}, "U1": {"Vzz_1e21_V_per_m2": null}, "U2": {"Vzz_1e21_V_per_m2": null}, "O1": {"Vzz_1e21_V_per_m2": 0.51, "asymmetry": 0.91, "Vzz_axis": "at 57° to its shortest bond (to U)", "isotope": "17O", "quadrupole_coupling_size_MHz": 0.317, "highest_NQR_line_MHz": 0.085}, "O2": {"Vzz_1e21_V_per_m2": -0.34, "asymmetry": 0.74, "Vzz_axis": "at 86° to its shortest bond (to U)", "isotope": "17O", "quadrupole_coupling_size_MHz": 0.209, "highest_NQR_line_MHz": 0.058}, "O3": {"Vzz_1e21_V_per_m2": 0.36, "asymmetry": 0.76, "Vzz_axis": "at 48° to its shortest bond (to U)", "isotope": "17O", "quadrupole_coupling_size_MHz": 0.226, "highest_NQR_line_MHz": 0.062}, "O4": {"Vzz_1e21_V_per_m2": 0.18, "asymmetry": 0.41, "Vzz_axis": "at right angles to c", "isotope": "17O", "quadrupole_coupling_size_MHz": 0.114, "highest_NQR_line_MHz": 0.033}, "O5": {"Vzz_1e21_V_per_m2": -0.47, "asymmetry": 0.33, "Vzz_axis": "at 83° to its shortest bond (to U)", "isotope": "17O", "quadrupole_coupling_size_MHz": 0.289, "highest_NQR_line_MHz": 0.085}}}, "ground_state": {"method": "r²SCAN+U", "program": "dft", "energy_above_hull_meV_per_atom": 13, "magnetic_order": "ferromagnetic", "kind_of_order_is_decided_in_this_method": false}, "notes_on_the_results": {"notes": ["In 10²¹ V/m², Vzz comes out as +1.57 (asymmetry 0.14) at Ce, +9.61 (asymmetry 0.62) at U1 and +10.3 (asymmetry 0.64) at U2. That isn't given as a value, since the f shell may be partly filled, and this calculation can't be relied on for which of its orbitals are filled.", "By Löwdin's projections, O1's p orbital along the axis of Vzz holds 1.60 electrons, and the two across it 1.62 each on average; O3's p orbital along the axis of Vzz holds 1.60 electrons, and the two across it 1.61 each on average; O5's p orbital along the axis of Vzz holds 1.63 electrons, and the two across it 1.61 each on average. These counts move charge from anions to cations, so they compare only between sites with like neighbours, and to about 0.03 electron. In our tests an imbalance of under 0.2 electron followed the gradient poorly.", "Where the asymmetry is near 1, Vzz's sign and axis say little.", "The remaining notes are on the crystal's structure and ground state.", "The magnetic order is undecided, since the lowest states are too close to rank with confidence.", "An order of the f orbitals strains the crystal by up to 0.2% and shifts atoms by up to 0.04 Å, which is averaged out in the structure that is given.", "The electrons with a U may settle in several states, and this is the lowest that a search found in this cell.", "The ground state's Fermi level lies about 0.6 eV below a gap of about 0.4 eV, with 1 hole between them for every 15 atoms.", "The crystal comes out as a metal with its U, which suits insulators: a U favours moments, and an order of charges or orbitals that would open a gap can be missed."]}, "run_times": {"this_property": ["r²SCAN+U single point with electric field gradients, 2 runs (15 atoms, spin-polarised): 6.8 min (1,024 k-points) and 7.6 min (507 k-points) on 16 vCPUs.", "r²SCAN+U single point (15 atoms, 768 k-points, spin-polarised): 13 min on 16 vCPUs (Intel Xeon).", "Together these used 7.2 vCPU-hours."]}}